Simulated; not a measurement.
{"formula": "Pd4CuAl3", "space_group": "P4/mmm", "property": "optical response and colour of a metal", "method": {"name": "r²SCAN", "program": "dft", "known_error": "In our tests on 21 metals, its reflectance near 633 nm missed the measured one by 4 percentage points in the median, but by 19 to 28 in copper, TiN and AuAl₂, and in an earlier test by 38 in VN."}, "notes": ["The spectrum is that of independent particles, without local fields or spin–orbit coupling. The free electrons' damping isn't calculated, but taken as 0.1 eV. The transitions between bands are smeared by 0.1 eV, and their lifetimes, which would smooth peaks and dips, are left out.", "A reflectance is a flat surface's at normal incidence, and the colour is that of its mirror reflection in daylight. They and ε are means over polarisations. The film is free-standing and has that mean ε, and the sunlight is AM1.5G. The sphere is far smaller than the wavelength, and a value for a range is a mean over photon energy.", "The lowest plasmon is taken as the first energy at which ε₁ rises through zero with an ε₂ under 2, or under 5 if that zero is sharp. The strongest peak of energy loss can lie far higher. Over 8 eV ε₁ often grazes zero, so the plasmon can be many eV wide, and another zero could have counted. Its energy hasn't been tested against measurement."], "values": {"unscreened_plasma_energy_of_free_electrons_eV": 6.98, "least_unscreened_plasma_energy_over_polarisations_eV": 6.56, "polarisation_of_plasmon_and_onset": "none, as they are those of the mean ε", "lowest_plasmon_eV": 17.25, "interband_onset_eV": null, "reflectance_percent": {"450 nm": 42, "550 nm": 61, "633 nm": 72, "650 nm": 73}, "permittivity_at_633_nm": {"ε1": -11, "ε2": 8.7}, "interband_ε2": {"0.5 eV": 35, "0.75 eV": 24, "1 eV": 16, "1.25 eV": 11, "1.5 eV": 16, "2 eV": 7.8, "3 eV": 5.8, "5 eV": 5.0}, "plasmonic_quality_−ε1/ε2_at_633_nm": 1.2, "colour_CIELAB": {"L*": 83, "a*": 1, "b*": 19, "C*": 19}, "sunlight_absorbed_by_an_opaque_piece_percent": 30, "daylight_through_a_10_nm_film_percent": 45, "width_of_hyperbolic_range_eV": 0.0, "absorption_of_a_small_sphere_in_water_um2_per_um3": {"400 to 700 nm": 33, "700 to 1350 nm": 4.0}, "mean_interband_ε2_from_800_to_2500_nm": 18}, "structure": {"cell": {"a": 3.039, "c": 12.047}, "sites": [["Pd", "2g", 0, 0, 0.1255], ["Pd", "2g", 0, 0, 0.3728], ["Cu", "1c", 0.5, 0.5, 0], ["Al", "1d", 0.5, 0.5, 0.5], ["Al", "2h", 0.5, 0.5, 0.2428]], "relaxed_in": "r²SCAN", "starting_structure": "a calculated one from the Alexandria database"}, "ground_state": {"method": "r²SCAN", "program": "dft", "energy_above_hull_meV_per_atom": 31, "magnetic_order": "none"}, "notes_on_the_results": {"notes": ["The free electrons' plasma energy is 6.98 eV (7.2 across c and 6.6 along c). The mean ε₁ first rises through zero at 3.03 eV, but with an ε₂ of 6.1 that is too damped to count as a plasmon. The lowest zero that is sharp, or has little loss, is the plasmon at 17.25 eV.", "Up to 8 eV, the mean ε₂ of the transitions between bands has local peaks of 16 at 1.5 eV, 7.8 at 3.9 eV and 6.1 at 5.8 eV. It is already over 1 at 0.3 eV, the lowest energy that is looked at, so no onset is given. A clear window, in which it stays under 1 just above the plasmon, is looked for only where the plasmon lies under 5 eV.", "At 633 nm, depending on the polarisation, it reflects 71% across c and 74% along c, a contrast of 3 points.", "Between 0.5 and 5 eV, a small sphere of it in water absorbs with its most prominent peak at 4.94 eV, where its cross-section for each volume is 68 μm² per μm³ and ε is 0.10 + 5.0i. The sphere's plasmon needs ε₁ near −3.5 and a small ε₂.", "From 4.08 eV to 4.35 eV, ε₁ is negative for one polarisation and positive for another, and that is the widest of several such stretches. But to count as hyperbolic it has to be larger in size than ε₂ in both, and no such range is 0.05 eV wide. Within that stretch it comes nearest at 4.28 eV, where ε is −0.26 + 6.8i across c and 0.53 + 8.4i along c."]}, "run_times": {"this_property": ["r²SCAN single point with independent-particle optics (8 atoms, 588 k-points, 147-point k-mesh for the optics, 108 bands, k·p interpolation between the k-points): 54 s on 4 vCPUs (AMD EPYC)."]}}